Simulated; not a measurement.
{"formula": "NaBF4", "space_group": "Cmcm", "property": "relaxed structure and ground state", "method": {"name": "RPBE", "program": "dft", "in_general": "The crystal is relaxed with density functional theory in a plane-wave PAW code, using RPBE, a GGA functional, with spin. DFT starts from a learned potential's guess (PET-MAD or PET-OMat) where that lies near the starting structure, and from the starting structure too where the guess goes far. A few collinear magnetic orders are tried wherever a moment survives, and the relaxation keeps the starting symmetry unless such an order lowers it. All this is at 0 K, for perfectly ordered crystals, without zero-point energy, spin–orbit coupling, a Hubbard U or long-range dispersion forces."}, "values": {"volume_Å3_per_atom": 14.09, "density_g_per_cm3": 2.16, "formation_energy_eV_per_atom": -2.881, "band_gap_eV": 7.64, "least_direct_gap_eV": 7.78, "magnetic_order": "none"}, "structure": {"cell": {"a": 7.164, "b": 6.628, "c": 7.122}, "sites": [["Na", "4c", 0, 0.1581, 0.25], ["B", "4c", 0, 0.6693, 0.25], ["F", "8f", 0, 0.204, 0.588], ["F", "8g", 0.1615, 0.5452, 0.25]], "relaxed_in": "RPBE", "starting_structure": "a measured one from the Crystallography Open Database", "before_relaxation": {"space_group": "Cmcm", "cell": {"a": 6.837, "b": 6.262, "c": 6.792}, "sites": [["Na", "4c", 0, 0.1552, 0.25], ["B", "4c", 0, 0.6608, 0.25], ["F", "8f", 0, 0.208, 0.5846], ["F", "8g", 0.1644, 0.5312, 0.25]]}}, "measured": ["Measured at an unlisted temperature: a = 6.837 Å, b = 6.262 Å and c = 6.792 Å (Brunton, Acta Crystallographica B, 1968; COD 9007507). The relaxed volume is 16.3% larger. In the measured cell, the relaxed fractional coordinates put every atom within 0.09 Å of its measured place."], "notes_on_the_results": {"notes": ["Relaxed NaBF₄: space group Cmcm, 12 atoms in the primitive cell, 14.09 Å³ per atom, 2.16 g/cm³", "Neighbours: Na has 8 F at 2.43 to 2.81 Å. B has 4 F (2 at 1.42 and 2 at 1.43 Å). F1 has 1 B at 1.43 Å and 2 Na at 2.43 and 2.66 Å. F2 has 1 B at 1.42 Å and 2 Na at 2.54 and 2.81 Å.", "Formation energy: −2.881 eV per atom, from bcc Na (space group Im-3m), α-rhombohedral B (space group R-3m) and F₂ molecules.", "Magnetism: no moments survive from a start with parallel spins.", "Band gap (RPBE): 7.64 eV, indirect, from the zone-boundary point k = (1, 0, 0) to Γ. The least direct gap is 7.78 eV, at Γ. Here k is in the reciprocal axes of the conventional cell."]}, "run_times": {"this_calculation": ["RPBE single point, 2 runs (12 atoms): 6 s (216 k-points) and 7 s (72 k-points, spin-polarised) on 4 vCPUs (Intel Xeon).", "RPBE relaxation, 2 runs (12 atoms, 72 k-points): 7 s (2 steps) and 9 s (8 steps) on 4 vCPUs (Intel Xeon).", "RPBE single point with band energies, 2 runs (12 atoms, 72 k-points): 7 s (bands at 86 k-points) and 8 s (bands at 20 k-points) on 4 vCPUs (Intel Xeon).", "Together these used 2.9 vCPU-minutes."]}}